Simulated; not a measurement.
{"formula": "SrCuSbSe3", "space_group": "P2_1/m", "property": "band gap under pressure", "method": {"name": "r²SCAN+rVV10, from cells of slightly less and more volume with the shape and atoms relaxed, at 0 K", "program": "dft", "known_error": "In our tests of r²SCAN on nine mostly stiff crystals without moments, the gap's dE/d ln V was on average 1.0 eV from the measured one and its dE/dP 7 meV per GPa, though a soft crystal's error per GPa can be many times that."}, "notes": ["The slopes leave out spin–orbit coupling, which can change them.", "The remaining notes are on the crystal's structure and ground state.", "r²SCAN+rVV10 puts Cu's and Ag's filled d levels too high, so such a compound's gap is typically 0.6 to 1.1 eV too narrow, and can close."], "values": {"gap_slope_with_pressure_meV_per_GPa": 74.5, "gap_slope_with_log_volume_eV": -3.59, "least_direct_gap_slope_with_log_volume_eV": -3.75, "hydrostatic_bulk_modulus_GPa": 48.1}, "structure": {"cell": {"a": 8.588, "b": 4.071, "c": 8.912, "beta": 103.3}, "sites": [["Sr", "2e", 0.1812, 0.25, 0.2443], ["Cu", "2e", 0.0721, 0.25, 0.5773], ["Sb", "2e", 0.6677, 0.25, 0.158], ["Se", "2e", 0.1061, 0.25, 0.8689], ["Se", "2e", 0.5652, 0.25, 0.8278], ["Se", "2e", 0.7793, 0.25, 0.4837]], "relaxed_in": "r²SCAN+rVV10", "starting_structure": "a calculated one from the Alexandria database"}, "ground_state": {"method": "r²SCAN+rVV10", "program": "dft", "energy_above_hull_meV_per_atom": 49, "band_gap_eV": 0.76, "band_gap_with_spin_orbit_eV": 0.68, "magnetic_order": "none"}, "notes_on_the_results": {"notes": ["With 2% less and more volume (steps of 0.02 in ln V), and the shape and atoms relaxed, the pressure changes by +1.01 and −0.92 GPa, which is a bulk modulus of 48.1 GPa. Each 1% of volume changes a by 0.45%, b by 0.24% and c by 0.30%, and the angles too.", "The r²SCAN+rVV10 gap changes by +70 meV when squeezed and by −73 meV when stretched, so dE/d ln V is −3.59 eV and dE/dP is 74.5 meV per GPa.", "The least direct gap changes by +73 meV when squeezed and by −76 meV when stretched, so its dE/d ln V is −3.75 eV and its dE/dP is 77.9 meV per GPa."]}, "run_times": {"this_property": ["r²SCAN+rVV10 relaxation in a fixed cell, 9 runs (12 atoms, 144 k-points): from 14 s (4 steps) to 45 s (8 steps) on 16 vCPUs, summing to 3.8 min.", "r²SCAN+rVV10 single point with band energies, 3 runs (12 atoms, 72 k-points, bands at 47 k-points): 7 to 13 s each on 16 vCPUs, summing to 27 s.", "Together these used 68 vCPU-minutes."]}}